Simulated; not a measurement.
{"formula": "Y2PdAu8", "space_group": "Immm", "property": "Mössbauer parameters", "of": {"nucleus": "197Au"}, "method": {"name": "r²SCAN", "program": "dft", "known_error": "Those of linear gold(I) were 11 to 38% too small, and those of square-planar gold(III) up to 1.9 mm/s off, most of all where the measured one is near zero."}, "notes": ["Spin–orbit coupling is left out, which can move the gradients at and beside Au. In our tests it moved some heavy elements' by next to nothing, and Bi's in Bi₂Se₃ by over half.", "The line was fitted to shifts from −1.47 to +2.45 mm/s, so one outside that range may be further off."], "values": {"sites": {"Au1": {"isomer_shift_mm_per_s": null, "quadrupole_splitting_mm_per_s": 0.82, "Vzz_1e21_V_per_m2": 7.65, "asymmetry": 0.18, "Vzz_axis": "along c"}, "Au2": {"isomer_shift_mm_per_s": null, "quadrupole_splitting_mm_per_s": -1.27, "Vzz_1e21_V_per_m2": -11.4, "asymmetry": 0.57, "Vzz_axis": "along c"}, "Au3": {"isomer_shift_mm_per_s": null, "quadrupole_splitting_mm_per_s": -2.09, "Vzz_1e21_V_per_m2": -18.0, "asymmetry": 0.76, "Vzz_axis": "towards a neighbouring Pd"}}}, "structure": {"cell": {"a": 4.902, "b": 6.799, "c": 12.936}, "sites": [["Y", "4i", 0, 0, 0.294], ["Pd", "2a", 0, 0, 0], ["Au", "4h", 0, 0.2179, 0.5], ["Au", "4j", 0.5, 0, 0.1626], ["Au", "8l", 0, 0.2968, 0.1284]], "relaxed_in": "r²SCAN", "starting_structure": "a calculated one from the Alexandria database"}, "ground_state": {"method": "r²SCAN", "program": "dft", "energy_above_hull_meV_per_atom": 87, "magnetic_order": "none"}, "notes_on_the_results": {"notes": ["The parameters are for atoms at rest. Velocities are for the γ ray of 77.3 keV. The splitting has the sign of eQVzz, for the ground level's tabulated quadrupole moment Q of +547 mb (Stone, IAEA, INDC(NDS)-0833, 2021). A site's number counts its element's sites in the structure's order.", "At Au1 the isomer shift comes out as +1.91 mm/s.", "At Au2 the isomer shift comes out as +2.18 mm/s.", "At Au3 the isomer shift comes out as +4.17 mm/s.", "By Löwdin's projections in the DFT code, Au1's d orbitals hold 9.73 electrons, and dxy + dx²−y² − (dxz + dyz)/2 − dz² is +0.04, with z along the axis of Vzz; Au2's d orbitals hold 9.71 electrons, and dxy + dx²−y² − (dxz + dyz)/2 − dz² is 0.00, with z along the axis of Vzz; Au3's d orbitals hold 9.67 electrons, and dxy + dx²−y² − (dxz + dyz)/2 − dz² is +0.03, with z along the axis of Vzz. These counts move charge from anions to cations, so they compare only between sites with like neighbours, and to about 0.03 electron. A positive imbalance makes Vzz more positive, but uneven p orbitals, which aren't counted, often outweigh it.", "The isomer shift is against a source in Pt, from the density at the nucleus by a straight line that is fitted to the measured shifts of 12 sites. It misses those by nearly a fifth of their range, so the shift isn't given as a value.", "The remaining notes are on the crystal's structure and ground state.", "The crystal's relaxation began in space group C2/m with 11 atoms in the primitive cell, and ended within 0.03 Å of the higher symmetry of space group Immm."]}, "run_times": {"this_property": ["r²SCAN single point with electric field gradients (11 atoms, 960 k-points): 82 s on 16 vCPUs (Intel Xeon).", "r²SCAN single point with electric field gradients on a coarser k-mesh as a check (11 atoms, 400 k-points): 70 s on 4 vCPUs (Intel Xeon).", "r²SCAN single point (11 atoms, 400 k-points): 42 s on 16 vCPUs (Intel Xeon).", "Together these used 38 vCPU-minutes."]}}